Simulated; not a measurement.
{"formula": "K2MoOCl5", "space_group": "Pnma", "property": "altermagnetism and spin splitting", "method": {"name": "r²SCAN+U+rVV10 (U = 2.7 eV on Mo)", "program": "dft", "known_error": "Its classing of a given order agreed with a second analysis for all 137 antiferromagnets in our tests, so it is as sure as the calculated order and structure."}, "notes": ["The remaining notes are on the crystal's structure and ground state.", "r²SCAN+U+rVV10 can choose the wrong magnetic order, or give one to a crystal that really has none.", "A U can give moments to a compound with one d electron that really has none, as it does the metal SrVO₃, and VO₂, whose ions really pair."], "caution": "The crystal's structure or ground state is in some doubt; see the notes after the results.", "structure": {"cell": {"a": 13.165, "b": 9.827, "c": 6.765}, "sites": [["K", "8d", 0.1431, 0.0018, 0.1751], ["Mo", "4c", 0.4052, 0.25, 0.1732], ["O", "4c", 0.5034, 0.25, 0.0186], ["Cl", "4c", 0.2486, 0.25, 0.4078], ["Cl", "4c", 0.2752, 0.25, 0.9227], ["Cl", "4c", 0.5003, 0.25, 0.479], ["Cl", "8d", 0.1071, 0.5058, 0.6937]], "relaxed_in": "r²SCAN+U+rVV10 (U = 2.7 eV on Mo)", "starting_structure": "a measured one from the Crystallography Open Database"}, "values": {"is_altermagnet": false, "largest_spin_moment_within_a_sphere_μB": 0.42, "best_other_order_less_best_altermagnet_meV_per_magnetic_atom": -1.4}, "ground_state": {"method": "r²SCAN+U+rVV10", "program": "dft", "energy_above_hull_meV_per_atom": 0, "magnetic_order": "antiferromagnetic"}, "notes_on_the_results": {"notes": ["In the calculated order, spins are opposed in all of the Mo–Mo pairs at 5.99 Å and in all at 6.66 Å. The real crystal's pattern can be another.", "It isn't an altermagnet, since an inversion takes one spin's atoms to the other's, which makes the two spins' bands the same at every k-point. Of the orders that were searched, the best altermagnet lies 1.4 meV per Mo higher. That compares the best order of each sort on the structure and k-points of the search's rougher runs, and so leaves out what each gains by relaxing.", "The remaining notes are on the crystal's structure and ground state.", "The gap in r²SCAN+U+rVV10 may be too narrow, but a U on Mo or W can also open a gap in a crystal that is really a metal."]}}